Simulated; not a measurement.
{"formula": "Sc2RuSnC", "space_group": "P4/mmm", "property": "relaxed structure and formation energy", "method": {"name": "r²SCAN", "program": "dft", "known_error": "On alloys and other crystals with few anions or none in our tests, it missed measured formation enthalpies by 0.05 eV per atom and volumes by 1.5% on average. Its competing phases and elements may have used any of our builds. Put on one zero, their energies agreed within 0.13 meV per atom in nine of ten, but about one magnetic run in fifty ended in another state."}, "notes": ["A learned potential took the relaxation's first steps, and DFT finished it. No distortion of lower symmetry was looked for, except any that an order of spins or orbitals brings, so the crystal may be unstable against one.", "The values with spin–orbit coupling rest on a further run, with no atom moved. All the others leave it out.", "The hull is built from a list of measured and predicted phases of these elements, in the same method. Most of those were relaxed by a learned potential and then loosely by DFT, which in a few left the potential's cell as it was.", "In our tests the cohesive energies of 22 transition metals missed by 0.4 eV per atom on average, and a compound carries its elements' errors in proportion.", "The states at the Fermi level are averaged over about 0.1 eV.", "Our list of phases has no other structure of this formula, so none was compared.", "r²SCAN puts grey tin, the reference for Sn, about 0.1 eV per atom too far below white tin, the metal (against the real difference in Mehl et al., arXiv:2010.07168). So a metal's formation energy can be about 0.1 eV too high for each Sn atom, as our fit to measured intermetallics also finds, with a wide scatter. That changes its energy above the hull only where elemental Sn is a competing phase."], "structure": {"cell": {"a": 4.565, "c": 3.988}, "sites": [["Sc", "2e", 0, 0.5, 0.5], ["Ru", "1a", 0, 0, 0], ["Sn", "1c", 0.5, 0.5, 0], ["C", "1b", 0, 0, 0.5]], "relaxed_in": "r²SCAN", "before_relaxation": {"source": "a calculated one from the Alexandria database", "space_group": "P4/mmm", "cell": {"a": 4.593, "c": 4.001}, "sites": [["Sc", "2e", 0, 0.5, 0.5], ["Ru", "1a", 0, 0, 0], ["Sn", "1c", 0.5, 0.5, 0], ["C", "1b", 0, 0, 0.5]]}}, "values": {"formation_energy_eV_per_atom": -0.585, "energy_above_hull_meV_per_atom": 99, "cohesive_energy_eV_per_atom": 5.63, "band_gap_eV": 0.0, "states_at_fermi_level_per_eV_per_atom": 0.51, "unenhanced_sommerfeld_coefficient_mJ_per_K2_per_mol_of_atoms": 1.19, "density_g_per_cm3": 6.43, "volume_Å3_per_atom": 16.62, "magnetic_order": "none", "formation_energy_with_spin_orbit_eV_per_atom": -0.585, "band_gap_with_spin_orbit_eV": 0.0, "states_at_fermi_level_with_spin_orbit_per_eV_per_atom": 0.51, "dimensions_of_bonding": 3, "is_polar": false, "nearest_neighbours_Å": {"Ru–C": 1.99, "Sc–C": 2.28, "Sc–Sn": 3.03}, "neighbours": {"Sc": "2 C at 2.28 Å (180° apart), 4 Ru at 3.03 Å, 4 Sn at 3.03 Å and 4 Sc at 3.23 Å", "Ru": "2 C at 1.99 Å (180° apart), 8 Sc at 3.03 Å and 4 Sn at 3.23 Å", "Sn": "8 Sc at 3.03 Å and 4 Ru at 3.23 Å [cuboctahedron]", "C": "2 Ru at 1.99 Å (180° apart) and 4 Sc at 2.28 Å [CRu₂Sc₄ octahedron]"}, "shortest_distances_of_other_pairs_Å": {"Ru–Ru": 3.99, "Sn–Sn": 3.99}, "lowest_mixture_of_other_formulas": [{"formula": "ScRuSn", "space_group": "I4/mmm", "share_of_atoms": 0.48, "formation_energy_eV_per_atom": -0.657, "structure_is_from": "OQMD"}, {"formula": "Sc3RuC4", "space_group": "C2/m", "share_of_atoms": 0.32, "formation_energy_eV_per_atom": -0.589, "structure_is_from": "the Materials Project"}, {"formula": "Sc3SnC", "space_group": "Pm-3m", "share_of_atoms": 0.2, "formation_energy_eV_per_atom": -0.898, "structure_is_from": "the Materials Project"}], "energy_above_that_mixture_meV_per_atom": 99}, "notes_on_the_results": {"notes": ["The formation energy is relative to hcp Sc (ferromagnetic in r²SCAN, unlike the real metal; the moments lower that metal by about 40 meV per Sc atom), hcp Ru, grey Sn and graphite.", "No lower state came from starting with parallel or opposed spins."]}, "run_times": {"relaxation_and_ground_state": ["The learned potential PET-MAD, first guess at the structure, which DFT may not use (5 atoms): 16 s on 4 vCPUs (AMD EPYC).", "r²SCAN single point, 11 runs: from 5 s (5 atoms, 384 k-points, light settings) to 22 s (10 atoms, 192 k-points, spin-polarised, light settings) on 4 vCPUs, summing to 2.3 min.", "r²SCAN relaxation (5 atoms, 432 k-points, 5 steps): 24 s on 4 vCPUs (Intel Xeon).", "r²SCAN single point with band energies (5 atoms, 504 k-points, bands at 249 k-points): 13 s on 4 vCPUs (Intel Xeon).", "r²SCAN single point with density of states (5 atoms, 250 k-points, 2,000-point k-mesh for the density of states): 15 s on 4 vCPUs (Intel Xeon).", "r²SCAN+SOC single point with density of states (5 atoms, 250 k-points, 2,000-point k-mesh for the density of states): 28 s on 16 vCPUs (Intel Xeon).", "Together these used 21 vCPU-minutes."]}}